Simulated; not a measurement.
{"formula": "Zr2FeH5", "space_group": "P4/ncc", "property": "orbital make-up of the electronic states", "method": {"name": "r²SCAN, with Löwdin's projections of the states", "program": "our DFT code", "known_error": "In our tests on 61 crystals, our DFT code and VASP agreed within 0.05 eV on a centre and 1 point on a share nine times in ten, but another choice of orbitals often changes a share by 10 to 60% of itself, and typically moves a centre by 0.1 eV, or by 0.3 for an early metal's d and 0.7 for a metal's p."}, "notes": ["Our DFT code projects the states on free atoms' orbitals, made orthogonal by Löwdin's method, and our own script averages over energy, so counts and shares are approximate.", "A shell's centre is the mean energy of the middle 80% of its filled states, over all its element's atoms, and its marks are the means around their 10% and 90% points. Its count includes its share of the bonds, so a formally empty shell has one too.", "Energies are from the Fermi level, and states are counted down to −12 eV, or −17 for Zr 4d. A shell may have gaps between its marks, so its centre is a mean and needn't be a level. Weight in a distant band can pull a mark far out, and the centre too.", "Densities of states are of both spins, and are converged to about 5%, except beside narrow peaks and in dips. Those at the Fermi level are averaged over about 0.1 eV, so beside a steep edge they take in its tail.", "The rest of the states lies in shells that aren't named, such as most elements' outer s, or in no orbital, as between the atoms. Most metals' empty p shells aren't projected on, so their neighbours' counts and shares take in part of that weight.", "The remaining notes are on the crystal's structure and ground state.", "r²SCAN can give a metal moments that are too large, or that the real one lacks, and can choose the wrong order.", "r²SCAN puts the magnetic metals Cr, Fe and Co too low in energy beside many of their compounds, so this crystal's energy above the hull may be too high."], "structure": {"origin_choice": 2, "cell": {"a": 6.895, "c": 5.692}, "sites": [["Zr", "8f", 0.0879, 0.9121, 0.25], ["Fe", "4c", 0.25, 0.25, 0.013], ["H", "4b", 0.75, 0.25, 0], ["H", "16g", 0.0309, 0.1634, 0.0736]], "relaxed_in": "r²SCAN", "starting_structure": "a calculated one from the Materials Project"}, "values": {"filled_shells": {"Zr 4d": {"electrons_per_atom": 3.2, "centre_eV": -3.2, "lower_mark_eV": -7.2, "upper_mark_eV": -0.5}, "Fe 3d": {"electrons_per_atom": 6.9, "centre_eV": -2.02, "lower_mark_eV": -4.7, "upper_mark_eV": -0.5}, "H 1s": {"electrons_per_atom": 1.1, "centre_eV": -6.48, "lower_mark_eV": -8.5, "upper_mark_eV": -4.3}}, "states_at_the_fermi_level_per_eV_per_atom": 0.2, "mean_states_per_eV_per_atom_in_ranges_from_the_fermi_level": {"−1.5 to 0 eV": 0.42, "−0.3 to 0 eV": 0.26, "0 to 0.3 eV": 0.17, "0 to 1.5 eV": 0.31}, "shares_at_the_fermi_level_percent": {"Zr 4d": 51, "Fe 3d": 41, "H 1s": 4, "the rest": 4}, "states_at_the_fermi_level_per_eV_per_atom_of_its_element": {"Zr 4d": 0.4, "Fe 3d": 0.63, "H 1s": 0.011}}, "ground_state": {"method": "r²SCAN", "program": "our DFT code", "energy_above_hull_meV_per_atom": 65, "magnetic_order": "antiferromagnetic"}, "notes_on_the_results": {"notes": ["Within 1.5 eV of the Fermi level the density of states, per eV and atom and averaged over about 0.1 eV, is highest (0.62) at −0.65 eV. It stays above half of that from −1.88 to −0.28 eV, which reaches beyond those 1.5 eV. Within 1.5 eV of the Fermi level it is lowest (0.16) at +0.10 eV."]}, "run_times": {"this_property": ["Our DFT code, r²SCAN single point with density of states (32 atoms, 150 k-points, 1,200-point k-mesh for the density of states, spin-polarised): 1.8 min on 16 vCPUs (AMD EPYC)."]}}